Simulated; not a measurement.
{"material": "amorphous SiO₂/largely crystalline HfO₂ with an oxide layer of 75% Mg and 25% Li", "family": "dipole layers between amorphous silica and largely crystalline hafnia", "design": {"dopant": "Mg", "codopant": "Li", "share": 25}, "added_cations_1e14_per_cm2": {"Li": 1.81, "Mg": 5.44}, "method": "Learned potentials made this structure. NEP89 quenched the two films, and PET-MAD relaxed them, and then, with every mass set to 25 u, melted the middle of the stack at 5000 K, held it at 3200 K for 4.5 ps, cooled it to 1400 K in 9 ps and then to 100 K, and relaxed it. r²SCAN at 500 eV (PAW, Γ point, dipole correction) then relaxed it for up to 12 steps, towards 0.12 eV/Å. Atoms tagged 0 stayed where the potentials put them, and those tagged 2 moved as one body. The undoped stacks' and crystalline oxides' values were calculated beforehand in the DFT code, with the same PAW files. A threshold shift is the vacuum step of a blank, which is the same stack with a layer of HfO₂, less this stack's.", "check_against_measurements": "This method missed its check: for six elements, differences between mean shifts were 0.32 V off, where 0.25 was allowed and predicting no change gives 0.44. That supports a large change's direction, and not its size. The other quantities are unchecked. No measured shift was compared for Li.", "limits": "There is no silicon channel, gate metal or fixed charge, and the layer was put at the interface by hand. The potentials have no explicit long-range electrostatics. PET-MAD's energies favour large dipoles more than r²SCAN's do, so it probably exaggerates differences between layers. The slab's free faces can set its gap. The melt's height is fixed by an assumed volume for each oxide, which the added thickness mostly repeats.", "note": "This is one small glass. Its step scatters from glass to glass by 0.6 to 1.2 V, depending on the layer, so only the mean of many is a prediction. A state's shares are as the DFT code divides it among the atoms, and another division would give other shares.", "zero_of_the_shifts": "The blank only adds HfO₂ to HfO₂, which should shift nothing, yet its vacuum step lies 0.26 ± 0.05 V from that of the stack with no layer, for an unknown cause. So the zero of these shifts is unsure by about that much, and those from the blank were mostly more negative than the measured ones.", "threshold_shift_of_all_cells_V": {"mean": -0.521, "standard_error": 0.086, "cells": 126, "mean_from_the_stack_with_no_layer": -0.262}, "r2SCAN": {"vacuum_step_hafnia_less_silica_eV": -1.023, "slab_gap_eV": 4.099, "highest_filled_state_shares": {"O": 0.93, "Si": 0.0, "Hf": 0.04, "Mg": 0.03, "Li": 0.01}, "lowest_empty_state_shares": {"O": 0.39, "Si": 0.0, "Hf": 0.61, "Mg": 0.0, "Li": 0.0}, "threshold_shift_V": -0.976, "largest_force_left_eV_per_angstrom": 0.086, "dopants": {"Li": {"effective_coordination_number": 2.42, "oxygen_bond_angstrom": 1.97, "share_of_its_oxygens_on_Si": 0.6, "share_of_its_oxygens_on_Hf": 0.4}, "Mg": {"effective_coordination_number": 4.6, "oxygen_bond_angstrom": 2.057, "share_of_its_oxygens_on_Si": 0.48, "share_of_its_oxygens_on_Hf": 0.52}}, "Si_O_Si_bridges": 44, "oxygens_on_one_Si": 9, "O_O_bonds": 0}, "HSE06_on_that_structure": {"vacuum_step_hafnia_less_silica_eV": -1.14, "slab_gap_eV": 5.16}, "structure_from_the_learned_potentials": {"cell_angstrom": [10.5, 10.5, 28.0], "elements": "O O O O Si O O Si O O O Si O O Si O O Si O O O O O O O O O O Si O Si O Si O O Si O Si O O O O Si O Si O O Si O O Si Si Si O O Si O O O O O Si Si O Si Si O Si Si Si O O O O O O O O O O O Hf Hf O Hf Hf O O O O O O O O O O O O O Hf O Hf O Hf O O O Hf O O O O Hf O O O O O Hf O Hf O Hf Hf Hf Hf Hf Hf Hf Hf O O O Hf Hf O O Hf O O O Hf O Hf O O Mg O O Li O O Mg Mg Mg Li Mg Mg O", "tags": "101111010100111100110011010010011000100010010101010101110000000101001001112111112221212111222121222222121211122211112212112111112122122222221112111111111111111", "positions_angstrom": [[1.15, 1.634, 10.37], [8.316, 8.392, 5.654], [7.006, 3.982, 18.455], [1.638, 0.293, 12.834], [0.691, 1.128, 11.889], [8.654, 4.545, 12.306], [6.318, 6.711, 5.476], [4.203, 3.505, 13.268], [1.421, 1.264, 5.73], [5.967, 9.398, 10.497], [6.534, 1.057, 6.155], [5.37, 5.598, 6.168], [3.534, 10.337, 10.461], [4.506, 5.256, 9.844], [7.779, 7.598, 13.803], [10.354, 2.449, 12.384], [9.181, 1.003, 5.796], [1.27, 0.757, 9.027], [6.61, 6.517, 13.901], [6.214, 0.563, 12.482], [0.269, 9.429, 5.931], [5.67, 9.144, 5.963], [8.826, 7.088, 12.669], [2.984, 7.29, 9.315], [2.613, 5.385, 7.771], [6.296, 3.666, 10.965], [7.86, 4.992, 8.332], [8.038, 2.604, 7.513], [5.488, 5.034, 11.11], [3.978, 0.631, 5.931], [2.709, 4.539, 6.387], [9.201, 6.15, 10.276], [5.902, 9.491, 12.123], [3.137, 3.019, 6.684], [5.168, 0.045, 8.228], [8.206, 8.943, 8.555], [0.934, 9.754, 9.62], [0.126, 0.5, 6.313], [1.202, 4.577, 5.794], [2.591, 0.856, 8.1], [3.159, 2.522, 12.664], [9.595, 8.329, 7.976], [6.825, 8.054, 6.237], [7.193, 8.946, 13.011], [2.78, 1.459, 6.599], [5.548, 1.513, 10.327], [8.992, 4.563, 5.992], [8.286, 5.984, 11.64], [10.44, 6.802, 6.002], [4.582, 4.944, 12.512], [10.389, 5.257, 6.475], [10.255, 9.168, 10.679], [3.793, 6.082, 8.611], [9.923, 10.454, 11.712], [9.433, 3.578, 10.046], [6.272, 2.149, 11.664], [3.939, 5.173, 5.499], [8.042, 10.459, 7.989], [7.034, 8.044, 7.866], [0.086, 0.824, 7.926], [4.993, 6.322, 7.568], [9.786, 8.22, 6.361], [7.77, 4.099, 6.982], [8.707, 8.963, 10.11], [9.235, 4.966, 9.202], [4.974, 0.084, 9.829], [6.305, 4.276, 6.324], [5.329, 0.082, 6.605], [9.122, 3.174, 11.603], [7.97, 1.132, 6.878], [10.423, 5.112, 8.11], [4.48, 9.065, 12.708], [4.511, 7.343, 18.803], [4.989, 8.985, 16.749], [5.718, 7.281, 22.47], [6.923, 3.706, 15.625], [2.695, 9.099, 15.623], [9.747, 3.665, 18.864], [7.1, 7.19, 18.786], [5.691, 2.731, 13.198], [8.481, 2.029, 20.708], [1.761, 9.026, 22.096], [4.347, 0.277, 20.997], [7.717, 9.341, 17.52], [9.594, 3.779, 20.997], [5.795, 5.622, 18.422], [5.759, 5.524, 20.514], [4.159, 6.973, 15.14], [9.888, 2.174, 16.654], [7.591, 1.6, 17.603], [8.16, 7.275, 22.522], [2.908, 0.277, 22.521], [3.232, 5.528, 20.709], [4.456, 3.668, 18.835], [0.467, 7.279, 22.468], [1.664, 4.01, 17.856], [5.718, 3.777, 22.472], [0.51, 9.025, 20.511], [2.908, 3.777, 22.524], [1.76, 5.527, 22.096], [8.159, 0.276, 22.52], [7.013, 9.026, 22.098], [7.976, 0.704, 14.902], [1.761, 2.025, 22.096], [9.781, 7.406, 18.794], [0.509, 5.528, 20.51], [4.435, 0.426, 14.83], [0.689, 8.907, 18.324], [10.306, 9.324, 16.558], [3.231, 2.028, 20.708], [8.483, 9.026, 20.707], [8.48, 5.528, 20.706], [3.327, 7.555, 16.964], [4.961, 0.283, 18.76], [6.686, 6.211, 16.639], [4.858, 2.043, 16.774], [8.159, 3.778, 22.524], [5.759, 2.019, 20.514], [5.513, 5.491, 15.156], [0.508, 2.018, 20.512], [3.65, 0.166, 16.728], [10.18, 0.324, 18.728], [7.011, 2.025, 22.098], [6.008, 8.92, 18.456], [5.935, 2.149, 18.469], [3.383, 3.534, 17.016], [0.573, 2.228, 18.303], [8.44, 7.278, 17.15], [4.346, 3.778, 21.0], [8.399, 3.661, 16.991], [2.908, 7.276, 22.522], [5.759, 9.025, 20.514], [2.59, 9.416, 18.079], [9.597, 0.278, 20.995], [7.011, 5.527, 22.098], [3.231, 9.027, 20.707], [0.468, 3.779, 22.466], [4.346, 7.279, 20.997], [5.719, 0.278, 22.47], [0.467, 0.277, 22.468], [9.325, 5.458, 16.917], [8.853, 0.299, 16.623], [0.676, 7.952, 11.145], [9.597, 7.278, 20.995], [6.709, 6.142, 11.216], [4.252, 5.411, 17.031], [2.538, 8.7, 10.576], [1.544, 7.047, 17.613], [2.305, 1.652, 17.208], [0.978, 9.176, 15.039], [8.452, 7.945, 15.196], [4.022, 3.928, 14.87], [6.124, 1.798, 15.002], [4.388, 8.848, 14.616], [8.22, 0.349, 12.985], [1.075, 6.818, 9.55], [3.531, 0.603, 12.961], [0.395, 5.526, 18.353], [7.962, 2.026, 11.784]]}, "structure_after_r2SCAN": {"cell_angstrom": [10.5, 10.5, 28.0], "elements": "O O O O Si O O Si O O O Si O O Si O O Si O O O O O O O O O O Si O Si O Si O O Si O Si O O O O Si O Si O O Si O O Si Si Si O O Si O O O O O Si Si O Si Si O Si Si Si O O O O O O O O O O O Hf Hf O Hf Hf O O O O O O O O O O O O O Hf O Hf O Hf O O O Hf O O O O Hf O O O O O Hf O Hf O Hf Hf Hf Hf Hf Hf Hf Hf O O O Hf Hf O O Hf O O O Hf O Hf O O Mg O O Li O O Mg Mg Mg Li Mg Mg O", "tags": "101111010100111100110011010010011000100010010101010101110000000101001001112111112221212111222121222222121211122211112212112111112122122222221112111111111111111", "positions_angstrom": [[1.144, 1.655, 10.358], [8.316, 8.392, 5.654], [6.911, 4.25, 18.206], [1.622, 0.458, 12.904], [0.67, 1.202, 11.88], [8.653, 4.616, 12.294], [6.318, 6.711, 5.476], [4.142, 3.649, 13.103], [1.421, 1.264, 5.73], [5.982, 9.487, 10.393], [6.534, 1.057, 6.155], [5.37, 5.598, 6.168], [3.54, 10.447, 10.498], [4.52, 5.252, 9.815], [7.802, 7.746, 13.674], [10.317, 2.505, 12.377], [9.181, 1.003, 5.796], [1.27, 0.757, 9.027], [6.621, 6.688, 13.73], [6.147, 0.645, 12.358], [0.269, 9.429, 5.931], [5.67, 9.144, 5.963], [8.881, 7.178, 12.6], [3.007, 7.29, 9.347], [2.613, 5.385, 7.771], [6.362, 3.758, 10.897], [7.86, 4.992, 8.332], [8.038, 2.604, 7.513], [5.564, 5.128, 11.032], [3.978, 0.631, 5.931], [2.709, 4.539, 6.387], [9.281, 6.17, 10.255], [5.908, 9.563, 12.012], [3.137, 3.019, 6.684], [5.168, 0.045, 8.228], [8.206, 8.943, 8.555], [0.965, 9.76, 9.62], [0.126, 0.5, 6.313], [1.202, 4.577, 5.794], [2.591, 0.856, 8.1], [3.107, 2.724, 12.393], [9.595, 8.329, 7.976], [6.825, 8.054, 6.237], [7.249, 9.071, 12.835], [2.78, 1.459, 6.599], [5.523, 1.637, 10.216], [8.992, 4.563, 5.992], [8.332, 6.057, 11.599], [10.44, 6.802, 6.002], [4.669, 5.1, 12.445], [10.389, 5.257, 6.475], [10.287, 9.188, 10.681], [3.793, 6.082, 8.611], [9.955, 10.497, 11.692], [9.433, 3.589, 10.043], [6.248, 2.234, 11.567], [3.939, 5.173, 5.499], [8.042, 10.459, 7.989], [7.034, 8.044, 7.866], [0.086, 0.824, 7.926], [4.993, 6.322, 7.568], [9.786, 8.22, 6.361], [7.77, 4.099, 6.982], [8.741, 8.977, 10.109], [9.235, 4.966, 9.202], [4.964, 0.177, 9.8], [6.305, 4.276, 6.324], [5.329, 0.082, 6.605], [9.092, 3.232, 11.594], [7.97, 1.132, 6.878], [10.423, 5.112, 8.11], [4.504, 9.078, 12.571], [4.424, 7.614, 18.551], [4.946, 9.244, 16.516], [5.643, 7.568, 22.218], [6.814, 3.935, 15.394], [2.657, 9.368, 15.414], [9.653, 3.942, 18.62], [6.99, 7.436, 18.563], [5.59, 2.81, 13.05], [8.406, 2.316, 20.456], [1.686, 9.313, 21.844], [4.272, 0.565, 20.745], [7.691, 9.571, 17.312], [9.519, 4.067, 20.745], [5.672, 5.873, 18.176], [5.684, 5.811, 20.262], [4.098, 7.216, 14.91], [9.8, 2.458, 16.416], [7.495, 1.863, 17.362], [8.085, 7.563, 22.27], [2.833, 0.564, 22.269], [3.157, 5.815, 20.457], [4.369, 3.947, 18.597], [0.392, 7.566, 22.216], [1.567, 4.278, 17.631], [5.643, 4.064, 22.22], [0.435, 9.313, 20.259], [2.834, 4.064, 22.272], [1.685, 5.814, 21.844], [8.084, 0.564, 22.269], [6.938, 9.313, 21.846], [7.894, 0.918, 14.724], [1.686, 2.312, 21.845], [9.699, 7.696, 18.527], [0.434, 5.815, 20.258], [4.388, 0.657, 14.622], [0.616, 9.204, 18.039], [10.393, 9.791, 16.252], [3.156, 2.316, 20.456], [8.408, 9.314, 20.455], [8.405, 5.815, 20.454], [3.229, 7.813, 16.73], [4.877, 0.551, 18.515], [6.57, 6.439, 16.405], [4.765, 2.302, 16.554], [8.084, 4.066, 22.272], [5.684, 2.306, 20.262], [5.395, 5.709, 14.913], [0.433, 2.305, 20.26], [3.579, 0.428, 16.535], [10.057, 0.604, 18.499], [6.936, 2.312, 21.846], [5.947, 9.188, 18.217], [5.856, 2.428, 18.231], [3.275, 3.784, 16.802], [0.476, 2.507, 18.06], [8.317, 7.47, 16.963], [4.271, 4.066, 20.749], [8.306, 3.919, 16.749], [2.834, 7.564, 22.27], [5.684, 9.312, 20.262], [2.529, 9.661, 17.858], [9.522, 0.565, 20.743], [6.936, 5.814, 21.847], [3.156, 9.314, 20.455], [0.393, 4.066, 22.214], [4.271, 7.566, 20.746], [5.644, 0.565, 22.218], [0.392, 0.565, 22.216], [9.243, 5.701, 16.674], [8.805, 0.551, 16.431], [0.73, 8.007, 11.194], [9.522, 7.565, 20.743], [6.781, 6.235, 11.095], [4.134, 5.655, 16.785], [2.618, 8.722, 10.608], [1.441, 7.325, 17.352], [2.216, 1.907, 17.001], [1.091, 9.839, 14.617], [8.437, 8.187, 15.049], [3.897, 4.106, 14.669], [6.073, 1.997, 14.87], [4.373, 9.098, 14.475], [8.185, 0.432, 12.88], [1.098, 6.76, 9.748], [3.543, 0.801, 12.746], [0.307, 5.8, 18.1], [7.934, 2.084, 11.724]]}, "run_times": ["melt and quench of 2 cells with the learned potential PET-MAD, 64 runs (159 atoms): 2,486 to 4,878 s each on 4 vCPUs (AMD EPYC, Intel Xeon).", "r²SCAN relaxation, 127 runs (159 atoms): 87 to 1,360 s each on 16 vCPUs (AMD EPYC, Intel Xeon).", "HSE06 single point, 4 runs (159 atoms): 569 to 758 s each on 16 vCPUs (Intel Xeon)."]}